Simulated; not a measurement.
{"formula": "BaSr7Ti8O24", "space_group": "Pm-3m", "property": "large polarons", "method": {"name": "r²SCAN, by Fröhlich's model and Feynman's solution of it, from the band masses, the Born charges and the vibrations at Γ", "program": "dft", "known_error": "In our tests on six simple semiconductors and halides, the electrons' coupling lay within 20% of the value that follows from measurements in five (listed by Devreese, arXiv:cond-mat/0004497) and was half of it in CuCl (whose measured phonon we took from memory), and holes, edges of d or f bands and compounds of Pb, Bi or Po weren't tested."}, "notes": ["But for a few atoms, the crystal's cell is nearly 8 copies of a smaller one. The smaller cell's bands and phonon branches are folded into this one's zone, so a gap may be direct, or a state or mode lie at Γ, only by that folding.", "Masses are in electron masses, at the polar phonons' energy from each band edge, and α is the Fröhlich coupling. The model leaves out short-range forces, which can trap a carrier whatever its α.", "The remaining notes are on the crystal's structure and ground state.", "The gap in r²SCAN is typically 20 to 30% too narrow, by our tests."], "caution": "Some of these results are doubtful; see the notes after them.", "structure": {"cell": {"a": 7.836}, "sites": [["Ba", "1a", 0, 0, 0], ["Sr", "1b", 0.5, 0.5, 0.5], ["Sr", "3c", 0, 0.5, 0.5], ["Sr", "3d", 0.5, 0, 0], ["Ti", "8g", 0.2513, 0.2513, 0.2513], ["O", "12i", 0, 0.2532, 0.2532], ["O", "12j", 0.5, 0.2513, 0.2513]], "relaxed_in": "r²SCAN", "starting_structure": "a calculated one from the Materials Project"}, "values": {"electron_frohlich_coupling": null, "electron_polaron_binding_meV": null, "electron_polaron_mass_m_e": null, "hole_frohlich_coupling": null, "hole_polaron_binding_meV": null, "hole_polaron_mass_m_e": null, "mean_longitudinal_polar_phonon_meV": null}, "ground_state": {"method": "r²SCAN", "program": "dft", "energy_above_hull_meV_per_atom": 3, "magnetic_order": "none"}, "notes_on_the_results": {"notes": ["A vibration at Γ is imaginary, at 108i cm⁻¹, so the crystal would distort. That vibration's kinetic energy is 64% O and 33% Ti.", "ε∞ is 5.69. What follows is for the undistorted crystal, and leaves out any vibration that stays imaginary with the long wave's own field. By the others, 1/ε∞ − 1/ε₀, as a mean over directions, is 0.180, which is over 1/ε∞, as it can be only in an unstable crystal. The longitudinal polar modes that screen most lie between 58 and 95 meV. Of all this, only ε∞ counts as a value.", "Electrons: the conductivity mass is 0.68, and α uses ⟨√m⟩² = 0.79, over 3 bands. Summed over the polar modes, α is 2.03, and with a mean phonon of 86 meV the length √(ħ/2mω) is 7.5 Å. The polaron is bound by 180 meV, and its mass is 1.0. The bands' mixing, which is left out, would make the polaron heavier. By direction and band, the masses run from about 0.41 to 5.4 or more, so one mass stands for them only roughly. None of these numbers for the electrons counts as a value, since the crystal would distort.", "Holes: the conductivity mass is 0.23, and α uses ⟨√m⟩² = 1.9, over 3 bands. Summed over the polar modes, α is 3.12, and with a mean phonon of 86 meV the length √(ħ/2mω) is 4.8 Å. That is only a few atomic spacings, so the model's values are rough, and the carrier may well trap itself and hop. The polaron is bound by 281 meV, and its mass is 0.30. With the band's anisotropy, the coupling is taken to add to the polaron's mass as α = 1.34 would in a round band. The bands' mixing, which is left out, would make the polaron heavier. By direction and band, the masses run from about 0.82 to 12 or more, so one mass stands for them only roughly. None of these numbers for the holes counts as a value, since the crystal would distort, and since in some directions their band turns back short of the energy at which its mass is fitted, which can make the conductivity mass several times too light."]}, "run_times": {"this_property": ["r²SCAN DFPT Γ-point phonons, permittivity and Born charges with their ground state (40 atoms, 32 k-points, further k-points of its own for the field's response): 2.4 min on 16 vCPUs (AMD EPYC).", "r²SCAN single point with band energies (40 atoms, 3×3×3 k-mesh, bands at 49 k-points): 18 s on 16 vCPUs (AMD EPYC).", "Together these used 44 vCPU-minutes."]}}